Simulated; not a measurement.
{"formula": "CaSi2O5", "space_group": "C2/c", "property": "relaxed structure and ground state", "method": {"name": "HSEsol", "program": "dft", "in_general": "The crystal is relaxed with density functional theory in a plane-wave PAW code, using HSEsol, a hybrid of PBEsol with a quarter of exact exchange at short range, with spin. DFT starts from a learned potential's guess (PET-MAD or PET-OMat) where that lies near the starting structure, and from the starting structure too where the guess goes far. A few collinear magnetic orders are tried wherever a moment survives, and the relaxation keeps the starting symmetry unless such an order lowers it. All this is at 0 K, for perfectly ordered crystals, without zero-point energy, spin–orbit coupling, a Hubbard U or long-range dispersion forces. Here r²SCAN relaxes each crystal first and searches its magnetic orders. HSEsol then relaxes it again on a coarser k-mesh, and its energy is corrected to the usual mesh by the change that r²SCAN shows between the two. In HSE06, where we tested it, that leaves an error of about 2 meV per atom in an insulator, and up to 20 in a metal. Where both functionals give a crystal no moments and a gap of over 0.15 eV, and r²SCAN shows that the coarser mesh displaces its structure, that is corrected in the same way.", "caveats": ["HSEsol keeps HSE06's screening length, which HSE06's authors chose partly by its agreement with 13 solids' measured band gaps, and this crystal may have been among them."]}, "values": {"volume_Å3_per_atom": 9.85, "density_g_per_cm3": 3.72, "formation_energy_eV_per_atom": -3.095, "band_gap_eV": 7.01, "least_direct_gap_eV": 7.25, "magnetic_order": "none"}, "structure": {"cell": {"a": 6.311, "b": 8.333, "c": 6.531, "beta": 113.46}, "sites": [["Ca", "4e", 0, 0.3283, 0.25], ["Si", "4a", 0, 0, 0], ["Si", "4e", 0, 0.6859, 0.25], ["O", "4e", 0, 0.0594, 0.25], ["O", "8f", 0.0959, 0.2003, 0.6034], ["O", "8f", 0.1982, 0.4336, 0.9129]], "relaxed_in": "HSEsol", "starting_structure": "a guess that was made from an entry of the Crystallography Open Database, and that a learned potential may have relaxed", "before_relaxation": {"space_group": "C2/c", "cell": {"a": 6.407, "b": 8.484, "c": 6.623, "beta": 113.15}, "sites": [["Ca", "4e", 0, 0.3291, 0.25], ["Si", "4a", 0, 0, 0], ["Si", "4e", 0, 0.686, 0.25], ["O", "4e", 0, 0.0596, 0.25], ["O", "8f", 0.0958, 0.2003, 0.6029], ["O", "8f", 0.1967, 0.4331, 0.9132]]}}, "notes_on_the_results": {"notes": ["Relaxed CaSi₂O₅: space group C2/c, 16 atoms in the primitive cell, 9.85 Å³ per atom, 3.72 g/cm³", "Neighbours: Ca has 9 O (7 at 2.24 to 2.39 and 2 at 3.06 Å) and 1 Si at 2.98 Å [2 more O at 3.34 Å]. Si1 has 6 O (2 at 1.71, 2 at 1.81 and 2 at 1.84 Å) [SiO₆ octahedron]. Si2 has 4 O (2 at 1.62 and 2 at 1.63 Å) [SiO₄ tetrahedron, angles 104 to 112°]. O1 has 2 Si at 1.71 Å (146° apart) and 1 Ca at 2.24 Å. O2 has 2 Si at 1.63 and 1.81 Å (128° apart) and 2 Ca at 2.35 and 2.39 Å. O3 has 2 Si at 1.62 and 1.84 Å (145° apart) and 2 Ca at 2.36 and 3.06 Å. The shortest Si–Si distance is 3.09 Å and Ca–Ca 3.76 Å.", "Formation energy: −3.095 eV per atom, from fcc Ca (space group Fm-3m), Si (space group Fd-3m) and O₂ molecules.", "Magnetism: no moments.", "r²SCAN had relaxed the crystal to 10.04 Å³ per atom.", "Band gap (HSEsol): 7.01 eV, indirect, from a point near k = (0.43, 0.04, −0.19) to Γ. The least direct gap is 7.25 eV, at Γ. On this structure r²SCAN's gap is 5.99 eV, and its least direct gap is 6.21 eV. Here k is in the reciprocal axes of the conventional cell."]}, "run_times": {"this_calculation": ["The learned potential PET-MAD, first guess at the structure, which DFT may not use (16 atoms): 13 s on 4 vCPUs (AMD EPYC).", "r²SCAN single point, 2 runs (16 atoms): 9 s (63 k-points, spin-polarised) and 9 s (3×3×3 k-mesh) on 4 vCPUs (AMD EPYC).", "r²SCAN single point, 2 runs (16 atoms, 294 k-points): 8 to 15 s each on 16 vCPUs (Intel Xeon).", "r²SCAN relaxation (16 atoms, 63 k-points, 5 steps): 5 s on 16 vCPUs (AMD EPYC).", "HSEsol relaxation (16 atoms, 3×3×3 k-mesh, 7 steps): 81 s on 16 vCPUs (AMD EPYC).", "r²SCAN single point with band energies (16 atoms, 63 k-points, bands at 115 k-points): 7 s on 16 vCPUs (AMD EPYC).", "r²SCAN single point with band energies, 2 runs (16 atoms, 63 k-points): 13 s (bands at 28 k-points) and 15 s (bands at 15 k-points) on 4 vCPUs (AMD EPYC).", "HSEsol single point with band energies (16 atoms, 45 k-points, bands at 2 k-points): 30 s on 16 vCPUs (Intel Xeon).", "Together these used 43 vCPU-minutes."]}}